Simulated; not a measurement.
{"series": "Interstitial F at the dislocations of 3C-SiC", "what_changes": "the dislocation", "about": "These values are gathered from the members' own records, and the series may have further members that aren't given here. A pair of members is compared in the methods that have both. The methods disagree on it if two put it in opposite orders, each by more than any stated margin, and it's otherwise too close to tell if one is within that margin. Signs are counted likewise. A percentage is null where the mean size is within the margin. Agreement between methods doesn't show that they're right.", "quantities": [{"quantity": "the binding energy at the best place found, with the Fermi level at mid-gap unless a note says otherwise, in eV (positive for attraction)", "methods_and_checks": ["Plane-wave PAW DFT, on periodic arrays of dislocations 1 to 4 nm apart. r²SCAN relaxed the structures, and the other methods are single points. This kind of calculation missed its small check against measurements. In Si, r²SCAN binds neutral O 44% and neutral B 90% more strongly than measured, and neutral Au 53% more weakly, though measurements average over sites. A weaker check of sites, mostly against images of nitride alloys, passed with 9 of 10: in eight cases in GaN, AlN and diamond (four from one experiment) r²SCAN puts the solute on the observed side of the core, as its size alone would, and in GaN it picks the dislocation that gathers more Al, but not the one that gathers more Mg. Binding energies in other hosts, and the charge levels, are unchecked."], "members": [{"member": "90° Shockley partial (C core; double period)", "note": "Its charge is 0 at the core and +1 in the perfect crystal.", "r²SCAN": 3.32, "HSE06": 3.01, "dielectric-dependent r²SCAN hybrid": 3.26}, {"member": "90° Shockley partial (Si core; double period)", "note": "Its charge is +1 at the core and +1 in the perfect crystal.", "r²SCAN": 4.25, "HSE06": 4.15, "dielectric-dependent r²SCAN hybrid": 4.29}, {"member": "30° Shockley partial (C core)", "note": "Its charge is −1 at the core and +1 in the perfect crystal.", "r²SCAN": 4.35, "HSE06": 3.92, "dielectric-dependent r²SCAN hybrid": 4.16}, {"member": "30° Shockley partial (Si core)", "note": "Its charge is +1 at the core and +1 in the perfect crystal.", "r²SCAN": 3.72, "HSE06": 3.6, "dielectric-dependent r²SCAN hybrid": 3.76}, {"member": "Lomer edge dislocation (Si core)", "note": "Its charge is +1 at the core and +1 in the perfect crystal. Its record lists doubts.", "r²SCAN": 4.95, "HSE06": 4.83, "dielectric-dependent r²SCAN hybrid": 5.01}, {"member": "perfect screw dislocation (glide set)", "note": "Its charge is +1 at the core and +1 in the perfect crystal.", "r²SCAN": 6.2, "HSE06": 6.11, "dielectric-dependent r²SCAN hybrid": 6.28}], "agreement": {"margin": 0.03, "all methods": {"on_each_member's_sign": {"agree": 6, "disagree": 0}, "on_each_pair's_order": {"agree": 14, "disagree": 1}}, "HSE06 against r²SCAN": {"on_each_member's_sign": {"agree": 6, "disagree": 0}, "on_each_pair's_order": {"agree": 14, "disagree": 1}, "mean_difference": -0.195, "mean_absolute_difference_as_percent_of_the_mean_size": 4.4, "mean_absolute_difference_in_changes_between_members_as_percent_of_their_mean_size": 12.8}, "dielectric-dependent r²SCAN hybrid against r²SCAN": {"on_each_member's_sign": {"agree": 6, "disagree": 0}, "on_each_pair's_order": {"agree": 14, "disagree": 1}, "mean_difference": -0.005, "mean_absolute_difference_as_percent_of_the_mean_size": 1.8, "mean_absolute_difference_in_changes_between_members_as_percent_of_their_mean_size": 9.4}}}]}